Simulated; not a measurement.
{"formula": "Sr2MnSnO6", "space_group": "Fm-3m", "property": "Bader charges", "method": {"name": "r²SCAN+U (U = 1.7 eV on Mn), with Bader's analysis of the density", "program": "our DFT code", "known_error": "In our tests on over 100 crystals, our DFT code's and VASP's mean charges of an element differed by 0.01 e in the median, and by about 0.3 e at most, in perchlorates, where our DFT code's match a calculation with all the electrons."}, "notes": ["A Bader charge is not an oxidation state: in a salt it's usually smaller, and in an alloy it also counts how the atoms share the space.", "Our own script averages the atoms' charges, and gives any maximum of the density on a bond between two like atoms of a non-metal or metalloid to those atoms.", "The values leave out spin–orbit coupling.", "The remaining notes are on the crystal's structure and ground state.", "In our tests on oxides, the gap in r²SCAN with a U missed measured ones by 0.5 eV on average, and was about as often too wide as too narrow.", "r²SCAN+U can choose the wrong magnetic order, or give one to a crystal that really has none."], "values": {"mean_charges_e": {"Sr": 1.63, "Mn": 2.06, "Sn": 2.61, "O": -1.32}, "mean_basin_volumes_Å3": {"Sr": 15.6, "Mn": 6.5, "Sn": 9.1, "O": 12.4}}, "structure": {"cell": {"a": 7.855}, "sites": [["Sr", "8c", 0.25, 0.25, 0.25], ["Mn", "4a", 0, 0, 0], ["Sn", "4b", 0.5, 0.5, 0.5], ["O", "24e", 0.2416, 0, 0]], "relaxed_in": "r²SCAN+U (U = 1.7 eV on Mn)", "starting_structure": "a calculated one from the Materials Project"}, "ground_state": {"method": "r²SCAN+U", "program": "our DFT code", "energy_above_hull_meV_per_atom": 41, "magnetic_order": "antiferromagnetic"}, "run_times": {"this_property": ["Our DFT code, r²SCAN+U single point with Bader charges (20 atoms, 216 k-points, spin-polarised): 25 s on 16 vCPUs (AMD EPYC)."]}}